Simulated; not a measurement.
{"formula": "LiLaCl4", "space_group": "I4_1/a", "property": "relaxed structure and formation energy", "method": {"name": "r²SCAN+rVV10", "program": "dft"}, "notes": ["A learned potential took the relaxation's first steps, and DFT finished it. No distortion of lower symmetry was looked for, except any that an order of spins or orbitals brings, so the crystal may be unstable against one.", "The hull is built from a list of measured and predicted phases of these elements, in the same method. Most of those were relaxed by a learned potential and then loosely by DFT, which in a few left the potential's cell as it was.", "The formation energy is relative to bcc Li, double hcp La and Cl₂ molecules.", "Our list of phases has no other structure of this formula, so none was compared.", "The gap of a halide in r²SCAN+rVV10 is typically 25 to 35% too narrow, by our tests."], "structure": {"origin_choice": 2, "cell": {"a": 6.552, "c": 13.622}, "sites": [["Li", "4a", 0, 0.25, 0.125], ["La", "4b", 0, 0.25, 0.625], ["Cl", "16f", 0.1658, 0.0231, 0.7931]], "relaxed_in": "r²SCAN+rVV10", "before_relaxation": {"source": "a calculated one, made by putting other elements into a structure from the Materials Project or the Crystallography Open Database and relaxing it with the learned potential PET-OMat", "space_group": "I4_1/a", "origin_choice": 2, "cell": {"a": 6.66, "c": 13.664}, "sites": [["Li", "4a", 0, 0.25, 0.125], ["La", "4b", 0, 0.25, 0.625], ["Cl", "16f", 0.1671, 0.0274, 0.7939]]}}, "values": {"formation_energy_eV_per_atom": -2.6, "energy_above_hull_meV_per_atom": 23, "cohesive_energy_eV_per_atom": 4.45, "band_gap_eV": 4.64, "gap_is_direct": false, "least_direct_gap_eV": 4.67, "density_g_per_cm3": 3.27, "volume_Å3_per_atom": 24.36, "magnetic_order": "none", "dimensions_of_bonding": 3, "is_polar": false, "nearest_neighbours_Å": {"Li–Cl": 2.37, "La–Cl": 2.87}, "neighbours": {"Li": "4 Cl at 2.37 Å [LiCl₄ tetrahedron, angles 103 to 124°]", "La": "8 Cl (4 at 2.87 and 4 at 2.94 Å) [LaCl₈ triangular dodecahedron]", "Cl": "1 Li at 2.37 Å and 2 La at 2.87 and 2.94 Å"}, "lowest_mixture_of_other_formulas": [{"formula": "LaCl3", "space_group": "P6_3/m", "share_of_atoms": 0.667, "formation_energy_eV_per_atom": -2.871, "structure_is_from": "the Materials Project"}, {"formula": "LiCl", "space_group": "Fm-3m", "share_of_atoms": 0.333, "formation_energy_eV_per_atom": -2.126, "structure_is_from": "the Materials Project"}], "energy_above_that_mixture_meV_per_atom": 23}, "notes_on_the_results": {"notes": ["Through its 4 Cl, Li shares corners with 8 La. Through its 8 Cl, La shares edges with 4 La, and corners with 8 Li.", "The relaxed crystal is itself among the listed phases, one built by analogy with a form of LiGdCl₄.", "No moments survive from a start with parallel spins.", "The band gap is indirect, from Γ to a point near k = (0.45, 0.04, 0). The least direct gap lies at Γ. Here k is in the reciprocal axes of the conventional cell."], "on_the_method": {"known_error": "On compounds with a large volume per atom in our tests, it missed measured formation enthalpies by 0.06 eV per atom and volumes by 1.7% on average. Its competing phases and elements may have used any of our builds. Put on one zero, their energies agreed within 0.13 meV per atom in nine of ten, but about one magnetic run in fifty ended in another state."}}, "run_times": {"relaxation_and_ground_state": ["The learned potential PET-MAD, first guess at the structure, which DFT may not use (12 atoms): 13 s on 4 vCPUs (AMD EPYC).", "r²SCAN+rVV10 single point, 2 runs (12 atoms): 6 s (32 k-points, spin-polarised) and 7 s (128 k-points) on 4 vCPUs (AMD EPYC).", "r²SCAN+rVV10 relaxation (12 atoms, 32 k-points, 5 steps): 12 s on 4 vCPUs (Intel Xeon).", "r²SCAN+rVV10 single point with band energies (12 atoms, 32 k-points, bands at 49 k-points): 5 s on 16 vCPUs (Intel Xeon).", "r²SCAN+rVV10 single point with band energies (12 atoms, 32 k-points, bands at 26 k-points): 9 s on 4 vCPUs (Intel Xeon).", "Together these used 4.5 vCPU-minutes."]}}